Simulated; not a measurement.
{"formula": "(H3O)Al(H5O2)F5·2H2O", "space_group": "Pc", "property": "electric field gradients and quadrupole couplings", "method": {"name": "r²SCAN+rVV10", "program": "dft", "known_error": "In our tests on 74 crystals, 83 quadrupole couplings of various elements lay typically 10% from the measured ones, and within 25% four times in five, though small ones can be far off."}, "notes": ["The gradients are for atoms at rest. Vzz is the tensor's principal value of largest size. A coupling is the size of eQVzz/h, for the isotope's tabulated quadrupole moment Q (Stone, IAEA, INDC(NDS)-0833, 2021). A site's number counts its element's sites in the structure's order.", "Our tests had no ²H. Where water or a CH₃, NH₃ or NH₄ group turns, a measured coupling is an average, and can be far smaller.", "The remaining notes are on the crystal's structure and ground state.", "The gap in r²SCAN+rVV10 is typically 20 to 30% too narrow, by our tests."], "caution": "Some of these results are doubtful; see the notes after them.", "structure": {"cell": {"a": 7.798, "b": 3.635, "c": 13.51, "beta": 108.46}, "sites": [["Al", "2a", -0.0009, 0.017, 0.0008], ["O", "2a", 0.1544, 0.3878, 0.7855], ["O", "2a", 0.4704, 0.3087, 0.1751], ["O", "2a", 0.5001, 0.3542, 0.4966], ["O", "2a", 0.5375, 0.3173, 0.8339], ["O", "2a", 0.8506, 0.3864, 0.216], ["H", "2a", 0.1671, 0.2188, 0.7307], ["H", "2a", 0.1678, 0.2412, 0.8497], ["H", "2a", 0.3463, 0.2109, 0.1543], ["H", "2a", 0.3911, 0.2003, 0.4792], ["H", "2a", 0.4849, 0.4365, 0.1142], ["H", "2a", 0.5065, 0.4831, 0.7632], ["H", "2a", 0.5217, 0.4548, 0.8956], ["H", "2a", 0.606, 0.1915, 0.519], ["H", "2a", 0.6623, 0.2133, 0.8515], ["H", "2a", 0.8336, 0.2431, 0.1509], ["H", "2a", 0.8326, 0.2178, 0.2692], ["H", "2a", 1.003, 0.4964, 0.251], ["F", "2a", 0.1501, 0.0231, 0.1316], ["F", "2a", 0.1887, 0.0199, 0.952], ["F", "2a", 0.8067, 0.0243, 0.0477], ["F", "2a", 0.8437, 0.0244, 0.8693], ["F", "2a", 0.9975, 0.4809, 0.4997]], "relaxed_in": "r²SCAN+rVV10", "starting_structure": "a calculated one from the Materials Project"}, "values": {"sites": {"Al": {"Vzz_1e21_V_per_m2": 1.17, "asymmetry": 0.14, "Vzz_axis": "along b (towards a neighbouring F)", "isotope": "27Al", "quadrupole_coupling_size_MHz": 4.15, "highest_NQR_line_MHz": 1.24}, "O1": {"Vzz_1e21_V_per_m2": -11.3, "asymmetry": 0.66, "isotope": "17O", "quadrupole_coupling_size_MHz": 6.97, "highest_NQR_line_MHz": 1.95}, "O2": {"Vzz_1e21_V_per_m2": -12.5, "asymmetry": 0.72, "isotope": "17O", "quadrupole_coupling_size_MHz": 7.74, "highest_NQR_line_MHz": 2.15}, "O3": {"Vzz_1e21_V_per_m2": -11.2, "asymmetry": 0.99, "isotope": "17O", "quadrupole_coupling_size_MHz": 6.92, "highest_NQR_line_MHz": 1.83}, "O4": {"Vzz_1e21_V_per_m2": -12.6, "asymmetry": 0.27, "isotope": "17O", "quadrupole_coupling_size_MHz": 7.77, "highest_NQR_line_MHz": 2.3}, "O5": {"Vzz_1e21_V_per_m2": -11.6, "asymmetry": 0.63, "isotope": "17O", "quadrupole_coupling_size_MHz": 7.18, "highest_NQR_line_MHz": 2.02}, "H1": {"Vzz_1e21_V_per_m2": 2.99, "asymmetry": 0.11, "isotope": "2H", "quadrupole_coupling_size_MHz": 0.206, "highest_NQR_line_MHz": 0.16}, "H2": {"Vzz_1e21_V_per_m2": 2.85, "asymmetry": 0.11, "isotope": "2H", "quadrupole_coupling_size_MHz": 0.197, "highest_NQR_line_MHz": 0.153}, "H3": {"Vzz_1e21_V_per_m2": 3.23, "asymmetry": 0.13, "isotope": "2H", "quadrupole_coupling_size_MHz": 0.223, "highest_NQR_line_MHz": 0.175}, "H4": {"Vzz_1e21_V_per_m2": 3.37, "asymmetry": 0.09, "isotope": "2H", "quadrupole_coupling_size_MHz": 0.233, "highest_NQR_line_MHz": 0.18}, "H5": {"Vzz_1e21_V_per_m2": 3.33, "asymmetry": 0.11, "isotope": "2H", "quadrupole_coupling_size_MHz": 0.23, "highest_NQR_line_MHz": 0.179}, "H6": {"Vzz_1e21_V_per_m2": 0.85, "asymmetry": 0.46, "isotope": "2H", "quadrupole_coupling_size_MHz": 0.059, "highest_NQR_line_MHz": 0.051}, "H7": {"Vzz_1e21_V_per_m2": 2.25, "asymmetry": 0.15, "isotope": "2H", "quadrupole_coupling_size_MHz": 0.156, "highest_NQR_line_MHz": 0.123}, "H8": {"Vzz_1e21_V_per_m2": 3.35, "asymmetry": 0.09, "isotope": "2H", "quadrupole_coupling_size_MHz": 0.231, "highest_NQR_line_MHz": 0.179}, "H9": {"Vzz_1e21_V_per_m2": 2.64, "asymmetry": 0.15, "isotope": "2H", "quadrupole_coupling_size_MHz": 0.183, "highest_NQR_line_MHz": 0.144}, "H10": {"Vzz_1e21_V_per_m2": 2.85, "asymmetry": 0.12, "isotope": "2H", "quadrupole_coupling_size_MHz": 0.197, "highest_NQR_line_MHz": 0.153}, "H11": {"Vzz_1e21_V_per_m2": 3.12, "asymmetry": 0.11, "isotope": "2H", "quadrupole_coupling_size_MHz": 0.215, "highest_NQR_line_MHz": 0.167}, "H12": {"Vzz_1e21_V_per_m2": 0.37, "asymmetry": 0.95, "isotope": "2H", "quadrupole_coupling_size_MHz": 0.025, "highest_NQR_line_MHz": 0.025}, "F1": {"Vzz_1e21_V_per_m2": 6.74, "asymmetry": 0.66}, "F2": {"Vzz_1e21_V_per_m2": 6.62, "asymmetry": 0.73}, "F3": {"Vzz_1e21_V_per_m2": 6.51, "asymmetry": 0.75}, "F4": {"Vzz_1e21_V_per_m2": 6.31, "asymmetry": 0.91}, "F5": {"Vzz_1e21_V_per_m2": 11.7, "asymmetry": 0.03}}}, "ground_state": {"method": "r²SCAN+rVV10", "program": "dft", "energy_above_hull_meV_per_atom": 0, "magnetic_order": "none"}, "notes_on_the_results": {"notes": ["Among the atoms of Al, Vzz lies along 2 different directions.", "By Löwdin's projections, Al's p orbital along the axis of Vzz holds 0.36 electrons, and the two across it 0.36 each on average. These counts move charge from anions to cations, so they compare only between sites with like neighbours, and to about 0.03 electron. In our tests an imbalance of under 0.2 electron followed the gradient poorly.", "Where the asymmetry is near 1, Vzz's sign and axis say little."]}, "run_times": {"this_property": ["r²SCAN+rVV10 single point with electric field gradients (46 atoms, 120 k-points): 15 s on 16 vCPUs (AMD EPYC).", "r²SCAN+rVV10 single point (46 atoms, 120 k-points): 26 s on 16 vCPUs (AMD EPYC).", "Together these used 11 vCPU-minutes."]}}